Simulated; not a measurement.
{"formula": "Zr2Pd9Zn", "space_group": "P4/mmm", "property": "electric field gradients and quadrupole couplings", "method": {"name": "r²SCAN", "program": "our DFT code", "known_error": "In our tests on 74 crystals, 83 quadrupole couplings of various elements lay typically 10% from the measured ones, and within 25% four times in five, though small ones can be far off."}, "notes": ["The gradients are for atoms at rest. Vzz is the tensor's principal value of largest size. A coupling is the size of eQVzz/h, for the isotope's tabulated quadrupole moment Q (Stone, IAEA, INDC(NDS)-0833, 2021). A site's number counts its element's sites in the structure's order."], "caution": "Some of these results are doubtful; see the notes after them.", "structure": {"cell": {"a": 3.987, "c": 11.738}, "sites": [["Zr", "2g", 0, 0, 0.3248], ["Pd", "1c", 0.5, 0.5, 0], ["Pd", "2e", 0, 0.5, 0.5], ["Pd", "2h", 0.5, 0.5, 0.3321], ["Pd", "4i", 0, 0.5, 0.1626], ["Zn", "1a", 0, 0, 0]], "relaxed_in": "r²SCAN", "starting_structure": "a calculated one from the Alexandria database"}, "values": {"sites": {"Zr": {"Vzz_1e21_V_per_m2": -0.03}, "Pd1": {"Vzz_1e21_V_per_m2": -3.65, "asymmetry": 0.0, "isotope": "105Pd", "quadrupole_coupling_size_MHz": 58.3, "highest_NQR_line_MHz": 17.5}, "Pd2": {"Vzz_1e21_V_per_m2": -8.89, "asymmetry": 0.29, "isotope": "105Pd", "quadrupole_coupling_size_MHz": 142, "highest_NQR_line_MHz": 41.8}, "Pd3": {"Vzz_1e21_V_per_m2": -9.97, "asymmetry": 0.0, "isotope": "105Pd", "quadrupole_coupling_size_MHz": 159, "highest_NQR_line_MHz": 47.7}, "Pd4": {"Vzz_1e21_V_per_m2": -8.03, "asymmetry": 0.12, "isotope": "105Pd", "quadrupole_coupling_size_MHz": 128, "highest_NQR_line_MHz": 38.3}, "Zn": {"Vzz_1e21_V_per_m2": 0.48, "asymmetry": 0.0, "Vzz_axis": "along c", "isotope": "67Zn", "quadrupole_coupling_size_MHz": 1.43, "highest_NQR_line_MHz": 0.428}}}, "ground_state": {"method": "r²SCAN", "program": "our DFT code", "energy_above_hull_meV_per_atom": 2, "magnetic_order": "none"}, "notes_on_the_results": {"notes": ["At Zn, a coarser mesh of k-points changes the gradient by 6%.", "The gradient at Pd1, Pd2, Pd3 and Pd4 is what is left of large parts that cancel. In our repeats of gradients over 0.3 × 10²¹ V/m² that passed our other checks, our DFT code's and VASP's sizes differed by over a quarter at 3 of 36 sites of Pd and 12 of 55 of Pt.", "At Zr, Pd1, Pd2, Pd3 and Pd4, a coarser mesh of k-points may change the gradient by up to a quarter, or by 0.04 × 10²¹ V/m² where it is small.", "At Zr the asymmetry comes out as 0.00, and 91Zr's coupling and highest NQR line as 0.143 and 0.043 MHz. Only Vzz is given as a value, and it shows only that the gradient is near zero, since in a metal so small a one may be mostly the k-mesh's noise."]}, "run_times": {"this_property": ["Our DFT code, r²SCAN single point with electric field gradients (12 atoms, 968 k-points): 21 s on 16 vCPUs (AMD EPYC).", "Our DFT code, r²SCAN single point with electric field gradients (12 atoms, 486 k-points): 25 s on 4 vCPUs (AMD EPYC).", "Together these used 7.3 vCPU-minutes."]}}